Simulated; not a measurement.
{"formula": "Li3PO4", "space_group": "Pmn2_1", "property": "point defect", "of": {"defect": "Mn on Li's site", "site_is_one_of": [["Li", "2a", 0, 0.1581, 0], ["Li", "4b", 0.2473, 0.3272, 0.5009]]}, "method": {"name": "DD-RSH-CAM supercell at one k-point, with the atoms held where r²SCAN left them after a search in PBEsol, and corrected for its size", "program": "VASP 6.6.1, with our DFT code for the band gap and the permittivities, and pydefect 0.10.1 for the correction", "known_error": "Only four levels of V to Ni in semiconductors were checked, which were 0.5 eV from measured ones on average and up to 1.2."}, "notes": ["Charges from +4 to −4 were calculated, in a supercell of 128 atoms whose images lie 11.4 Å apart. There, at one mean-value k-point, away from Γ, VASP relaxed 56 defect structures with PBEsol, and then, with r²SCAN, the best at each charge that the defect held. A relaxation stops, often at its first step in the second functional, once it is predicted to gain under 4 meV more in the first or 8 meV in the second, and that gain is counted. One that runs out of steps may have up to 50 meV left. The size correction (after Kumagai and Oba) uses a static permittivity of 5.0 to 5.7 by axis.", "Only the nearest neighbours are listed, so longer bonds may be left out.", "In our tests on nine oxides of Zn, Cd or main-group metals, DD-RSH-CAM's gap was always wider than the measured one, by 0.7 eV on average. So this gap may be too wide, and levels may lie nearer one edge or both than is given.", "The remaining notes are on the crystal's structure and ground state.", "The gap in r²SCAN is typically 20 to 30% too narrow, by our tests."], "caution": "Some of these results are doubtful; see the notes after them.", "structure": {"cell": {"a": 6.086, "b": 5.213, "c": 4.83}, "sites": [["Li", "2a", 0, 0.1581, 0], ["Li", "4b", 0.2473, 0.3272, 0.5009], ["P", "2a", 0, 0.8254, 0.509], ["O", "2a", 0, 0.1065, 0.4072], ["O", "2a", 0, 0.8198, 0.8285], ["O", "4b", 0.2082, 0.6865, 0.4026]], "relaxed_in": "r²SCAN", "starting_structure": "a measured one from the Crystallography Open Database"}, "values": {"host_band_gap_eV": 10.94, "stable_charges": [2, 1, -1, -2], "transition_levels": [{"charges": "+2/+1", "above_valence_band_eV": 1.9, "below_conduction_band_eV": 9.04}, {"charges": "+1/-1", "above_valence_band_eV": 8.51, "below_conduction_band_eV": 2.43}, {"charges": "-1/-2", "above_valence_band_eV": 10.49, "below_conduction_band_eV": 0.45}]}, "ground_state": {"method": "r²SCAN", "program": "our DFT code", "energy_above_hull_meV_per_atom": 0, "magnetic_order": "none"}, "notes_on_the_results": {"notes": ["VASP then ran DD-RSH-CAM on ten of the defect's structures and on the perfect cell, with the atoms held. Those are the states that were stable in r²SCAN or might become so, with any other spin that lay lowest in PBEsol but that neither of the two could hold, and the hybrid hasn't tested any other charge. The valence-band top is the perfect cell's highest level, moved by r²SCAN's step from its k-point to the true top, and the gap of 10.9 eV is DD-RSH-CAM's by our DFT code. DD-RSH-CAM's share of exact exchange falls from 100% at short range to 41% at long range, which is the inverse of the crystal's electronic permittivity, and is half way between at 0.3 Å.", "As the Fermi level rises through the gap, the defect's charge goes from +2 to +1, then −1, then −2. (+2/+1) lies 1.90 eV above the valence-band top and 9.04 eV below the conduction-band bottom. (+1/−1) lies 8.51 eV above the valence-band top and 2.43 eV below the conduction-band bottom. It takes more than one electron at once (negative U), and there the charge 0 lies 0.60 eV higher. (−1/−2) lies 10.49 eV above the valence-band top and 0.45 eV below the conduction-band bottom.", "Counting from the valence-band top, the study from r²SCAN's energies, in HSE06's gap of 8.0 eV, has (+2/+1) at 1.18 eV; (+1/−1) at 6.09 eV; (−1/−2) at 7.59 eV. That puts (+2/+1) 6.83 eV, (+1/−1) 1.92 eV and (−1/−2) 0.42 eV below HSE06's conduction-band bottom.", "At a charge of +2, with four unpaired electrons and 96% of the atoms' spin on one Mn, it has 5 O at 1.92 to 2.02 Å, where Li had 4 O at 1.91 to 1.96 Å, and lies 0.3 Å off the site. At a charge of +1, with five unpaired electrons and 97% of the atoms' spin on one Mn, it has 4 O at 2.00 to 2.03 Å, where Li had 4 O at 1.91 to 1.96 Å. At a charge of −1, with five unpaired electrons and 96% of the atoms' spin on one Mn, it has 3 O at 1.88 to 2.17 Å, where Li had 4 O at 1.91 to 1.96 Å (of which 1 O is now 2.32 Å away), and lies 0.4 Å off the site, and one O atom has moved 1.7 Å off its site. At a charge of −2, with four unpaired electrons and 94% of the atoms' spin on one Mn, it has 2 O at 1.89 to 2.20 Å and 1 P at 2.28 Å, where Li had 4 O at 1.91 to 1.96 Å (of which 2 O are now 2.34 to 2.61 Å away), and lies 0.6 Å off the site, and one O atom has moved 1.7 Å off its site.", "At a charge of +4, DD-RSH-CAM leaves a force of 5.5 eV/Å, net of any in the perfect cell, on an atom of a localised state that misses being stable by 0.15 eV, so that state might gain up to some tenths of an eV by relaxing.", "At a charge of +4 and −1 at least one starting structure didn't settle, or rearranged the whole cell, and is left out. It didn't settle on every site, so a lower one may have been missed. Where Mn has a partly filled d or f shell, its levels are less sure, since its structures and spins come from semilocal functionals, and a hybrid too can misplace such a shell."]}, "run_times": {"this_property": ["Our DFT code, r²SCAN DFPT permittivity and Born charges with their ground state (16 atoms, 72 k-points, further k-points of its own for the field's response): 19 s on 4 vCPUs (Intel Xeon 6975P-C).", "Our DFT code, RPA@r²SCAN dielectric matrix at one q-point with its ground state (16 atoms, 4 k-points, 639 empty bands, 150 eV screening cutoff): 12 s on 16 vCPUs (AMD EPYC).", "Our DFT code, DD-RSH-CAM single point (16 atoms, 36 k-points): 17 s on 16 vCPUs (AMD EPYC).", "Our DFT code, DD-RSH-CAM's screened stand-in single point with band energies (16 atoms, 36 k-points, bands at 4 k-points): 31 s on 16 vCPUs (AMD EPYC).", "Our DFT code, r²SCAN single point (16 atoms, 72 k-points): 5 s on 4 vCPUs (AMD EPYC 9R45).", "Our DFT code, HSE06 single point with band energies (16 atoms, 36 k-points, bands at 4 k-points): 35 s on 16 vCPUs (AMD EPYC).", "Our DFT code, r²SCAN single point with band energies (16 atoms, 108 k-points, bands at 4 k-points): 9 s on 4 vCPUs (AMD EPYC).", "Our DFT code, r²SCAN DFPT Γ-point phonons, permittivity and Born charges with their ground state (16 atoms, 72 k-points, further k-points of its own for the field's response): 23 s on 16 vCPUs (AMD EPYC).", "pydefect, finite-size charge corrections, 63 runs: 1 to 3 s each on 4 vCPUs, summing to 2.4 min.", "Its runs, timed or not, include those on the perfect crystal, and the semilocal search for the defect's structures."]}}